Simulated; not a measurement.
{"formula": "Mo2SeS3", "space_group": "P3m1", "property": "infrared spectrum", "method": {"name": "r²SCAN+rVV10, from the harmonic vibrations at Γ and the Born charges, with the response to a field in r²SCAN", "program": "dft", "known_error": "In our tests of r²SCAN on 200 measured infrared and Raman lines of 41 crystals, half of the frequencies were within 1.6% and nine in ten within 7%, soft ones worst, but no intensity was compared with a measurement."}, "notes": ["By symmetry, the optical modes are 5A1 + 5E, seen in both Raman and infrared spectra.", "Only a few kinds of bond are examined in naming a mode's motion, so it may also stretch others.", "The lines are at their harmonic, transverse frequencies. Stability away from Γ wasn't calculated. Intensities are areas, averaged over directions and for a mole of the formula as it's written. A relative one has the largest as 100. Brackets give the direction of the field that is absorbed. Only the main shares of the kinetic energy are given."], "caution": "The crystal's structure or ground state is in some doubt; see the notes after the results.", "structure": {"cell": {"a": 3.205, "c": 12.595}, "sites": [["Mo", "1a", 0, 0, 0], ["Mo", "1b", "1/3", "2/3", 0.4899], ["Se", "1a", 0, 0, 0.6252], ["S", "1a", 0, 0, 0.3682], ["S", "1b", "1/3", "2/3", 0.1228], ["S", "1b", "1/3", "2/3", 0.8773]], "relaxed_in": "r²SCAN+rVV10", "starting_structure": "a calculated one from the Materials Project"}, "values": {"infrared_active_lines": 10, "strongest_line_cm-1": 357, "its_intensity_km_per_mol": 48.0, "total_intensity_km_per_mol": 115, "highest_polar_longitudinal_frequency_cm-1": 467, "lines": [{"frequency_cm-1": 29, "symmetry": "E (⊥ c)", "relative_intensity": 0, "raman_active": true, "kinetic_energy": "Mo 54%, S 29%, Se 17%"}, {"frequency_cm-1": 52, "symmetry": "A1 (∥ c)", "relative_intensity": 0, "raman_active": true, "kinetic_energy": "Mo 55%, S 28%, Se 17%"}, {"frequency_cm-1": 209, "symmetry": "E (⊥ c)", "relative_intensity": 36, "raman_active": true, "kinetic_energy": "Se 58%, S 27%, Mo 15%", "motion": "stretches Mo–Se"}, {"frequency_cm-1": 282, "symmetry": "E (⊥ c)", "relative_intensity": 0, "raman_active": true, "kinetic_energy": "S 100%"}, {"frequency_cm-1": 296, "symmetry": "A1 (∥ c)", "relative_intensity": 4, "raman_active": true, "kinetic_energy": "Se 60%, Mo 21%, S 19%", "motion": "stretches Mo–Se"}, {"frequency_cm-1": 357, "symmetry": "E (⊥ c)", "relative_intensity": 100, "raman_active": true, "kinetic_energy": "S 57%, Mo 39%", "motion": "stretches Mo–S"}, {"frequency_cm-1": 378, "symmetry": "E (⊥ c)", "relative_intensity": 74, "raman_active": true, "kinetic_energy": "S 60%, Mo 40%", "motion": "stretches Mo–S"}, {"frequency_cm-1": 411, "symmetry": "A1 (∥ c)", "relative_intensity": 1, "raman_active": true, "kinetic_energy": "S 100%", "motion": "stretches Mo–S"}, {"frequency_cm-1": 447, "symmetry": "A1 (∥ c)", "relative_intensity": 10, "raman_active": true, "kinetic_energy": "S 66%, Mo 33%", "motion": "stretches Mo–S"}, {"frequency_cm-1": 466, "symmetry": "A1 (∥ c)", "relative_intensity": 16, "raman_active": true, "kinetic_energy": "S 61%, Mo 39%", "motion": "stretches Mo–S"}]}, "ground_state": {"method": "r²SCAN+rVV10", "program": "dft", "energy_above_hull_meV_per_atom": 7, "magnetic_order": "none"}, "notes_on_the_results": {"notes": ["The Born charges, as means over directions and each element's atoms, are −0.90 for Mo, 0.73 for Se and 0.36 for S. A line's dipole needn't follow from the mean Born charges, since their principal values run from −1.32 to −0.56 for Mo and from 0.35 to 0.92 for Se.", "The remaining notes are on the crystal's structure and ground state.", "An estimate puts this formula's other structure higher. It rests on a stored DFT result in the DFT code's r²SCAN, shifted by a fit to the scale of the DFT code's r²SCAN+rVV10. Only the shift depends on a structure that a learned potential relaxed.", "At its size, the gap in r²SCAN+rVV10 is typically 20 to 40% too narrow, by our tests, and can be under half the real one."]}, "run_times": {"this_property": ["r²SCAN+rVV10 finite-difference Γ-point phonons with their ground state (6 atoms, 225 k-points): 95 s on 4 vCPUs (Intel Xeon Platinum 8488C).", "r²SCAN DFPT permittivity and Born charges with their ground state (6 atoms, 225 k-points, further k-points of its own for the field's response): 22 s on 4 vCPUs (AMD EPYC 9R45).", "Together these used 7.8 vCPU-minutes."]}}